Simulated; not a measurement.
{"formula": "LaMg12", "space_group": "I4/mmm", "property": "Bader charges", "method": {"name": "r²SCAN, with Bader's analysis of the density", "program": "our DFT code", "known_error": "In our tests on over 100 crystals, our DFT code's and VASP's mean charges of an element differed by 0.01 e in the median, and by about 0.3 e at most, in perchlorates, where our DFT code's match a calculation with all the electrons."}, "notes": ["Sites are numbered by element in the order of the structure's list, and are given only where an element's atoms differ by 0.05 e or more.", "A Bader charge is not an oxidation state: in a salt it's usually smaller, and in an alloy it also counts how the atoms share the space.", "Our own script averages the atoms' charges, and gives any maximum of the density on a bond between two like atoms of a non-metal or metalloid to those atoms.", "Electrons between the atoms, as in an electride, count as an atom's unless the density has a maximum there."], "values": {"mean_charges_e": {"La": 1.12, "Mg": 0.57}, "charges_of_unlike_sites_e": {"Mg1": 0.69, "Mg2": 0.43, "Mg3": 0.58}, "mean_basin_volumes_Å3": {"La": 30.2, "Mg": 17.2}, "electrons_outside_the_atoms_per_formula_unit": 7.93}, "structure": {"cell": {"a": 10.319, "c": 5.909}, "sites": [["La", "2a", 0, 0, 0], ["Mg", "8f", 0.25, 0.25, 0.25], ["Mg", "8i", 0.3525, 0, 0], ["Mg", "8j", 0.2854, 0.5, 0]], "relaxed_in": "r²SCAN", "starting_structure": "a calculated one from the Materials Project"}, "ground_state": {"method": "r²SCAN", "program": "our DFT code", "energy_above_hull_meV_per_atom": 0, "magnetic_order": "none"}, "notes_on_the_results": {"notes": ["The density has maxima away from the nuclei, whose 7.93 electrons per formula unit belong to no atom.", "The basins leave out 25% of the cell, where the density is under 0.001 electrons per bohr³ or belongs to no atom."]}, "run_times": {"this_property": ["Our DFT code, r²SCAN single point with Bader charges (13 atoms, 320 k-points): 59 s on 4 vCPUs (AMD EPYC)."]}}